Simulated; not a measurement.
{"formula": "ZnBeTe2", "space_group": "I-42d", "property": "surface energy and band edges", "of": {"face": "(1 0 2)", "termination": "Te, with Zn2Be2Te2 at 0.11 Å beneath it as cut"}, "method": {"name": "r²SCAN+rVV10 on a slab, with HSE06 for the band edges that are marked so", "program": "dft", "known_error": "In our tests on ten faces, ionisation energies were on average 0.4 eV off in HSE06 and 0.8 in r²SCAN, and up to 1.1 and 1.7 too low (MgO), and seven faces' affinities 0.3 and 0.4 eV off on average, and up to 0.9 and 1.2; the surface energy is untested."}, "notes": ["The band edges are the crystal's own, and leave out the face's states in the gap.", "The cut breaks 4.1 Be–Te (2.45 Å) and 4.1 Zn–Te (2.63 Å) bonds per nm², for the two new faces together.", "The slab is bare and stoichiometric. A learned potential (PET-OMat) chose its cut and starting positions, from which r²SCAN+rVV10 relaxed it, with its middle held. A reconstruction may have been missed.", "The remaining notes are on the crystal's structure and ground state.", "The gap in r²SCAN+rVV10 is typically 20 to 30% too narrow, by our tests.", "With spin–orbit coupling a gap in r²SCAN+rVV10 is usually too narrow, so it needn't be nearer the real one than the gap without."], "values": {"surface_energy_J_per_m2": 0.51, "ionisation_energy_eV": 5.41, "electron_affinity_eV": 3.09, "ionisation_energy_hse06_eV": 5.64, "electron_affinity_hse06_eV": 2.86, "gap_at_face_eV": 2.14, "empty_surface_states_below_conduction_bottom_eV": 0.18, "tensile_surface_stress_averaged_over_directions_N_per_m": 0.3, "outer_atoms_move_out_from_slab_middle_A": {"Te": 0.17}}, "structure": {"cell": {"a": 5.872, "c": 11.636}, "sites": [["Zn", "4a", 0, 0, 0], ["Be", "4b", 0, 0, 0.5], ["Te", "8d", 0.276, 0.25, 0.125]], "relaxed_in": "r²SCAN+rVV10", "starting_structure": "a calculated one from the Alexandria database", "slab": {"atoms": 64, "thickness_A": 16.5, "surface_cell": {"a": 5.87, "b": 16.53, "gamma": 90.0}}}, "ground_state": {"method": "r²SCAN+rVV10", "program": "dft", "energy_above_hull_meV_per_atom": 6, "magnetic_order": "none"}, "notes_on_the_results": {"notes": ["The values leave out spin–orbit coupling, which takes the crystal's gap from 2.32 to 2.03 eV, and can move both band edges."]}, "run_times": {"this_property": ["The learned potential PET-OMat, first guess at the structure, which DFT may not use (8 atoms): 9 s on 4 vCPUs (Intel Xeon).", "The learned potential PET-OMat, screening and relaxations of candidate slabs, 3 runs (at most 128 atoms): from 39 s (1 face) to 3.6 min (13 faces) on 16 vCPUs (AMD EPYC), summing to 6.0 min.", "r²SCAN+rVV10 relaxation in a fixed cell, 10 runs (cell with vacuum): from 19 s (24 atoms, 9 k-points, 4 steps) to 1.7 min (48 atoms, 6 k-points, 12 steps) on 16 vCPUs (AMD EPYC), summing to 8.4 min.", "r²SCAN+rVV10 single point, 6 runs: from 10 s (8 atoms, 54 k-points) to 35 s (24 atoms, 9 k-points, cell with vacuum) on 4 vCPUs (AMD EPYC), summing to 2.1 min.", "r²SCAN+rVV10 single point, 18 runs: from 16 s (48 atoms, 3 k-points, cell with vacuum) to 3.4 min (64 atoms, 40 k-points, cell with vacuum) on 16 vCPUs (AMD EPYC), summing to 17 min.", "r²SCAN+rVV10 single point with band energies, 5 runs (cell with vacuum): from 62 s (40 atoms, 9 k-points, bands at 20 k-points) to 2.3 min (64 atoms, 8 k-points, bands at 18 k-points) on 16 vCPUs (AMD EPYC), summing to 9.4 min.", "r²SCAN+rVV10 single point with band energies, 2 runs (8 atoms, bands at 1 k-point): 7 s (75 k-points) and 8 s (32 k-points) on 4 vCPUs (AMD EPYC).", "HSE06 single point with band energies (8 atoms, 75 k-points, bands at 3 k-points): 20 s on 16 vCPUs (AMD EPYC).", "HSE06 single point, 5 runs (cell with vacuum): from 37 s (24 atoms, 4 k-points) to 1.8 min (48 atoms, 4 k-points) on 16 vCPUs (AMD EPYC), summing to 7.1 min.", "Together these used 13 vCPU-hours.", "These runs were for 5 cuts of its faces together."]}}